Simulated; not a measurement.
{"formula": "Cs2YGaI6", "space_group": "Fm-3m", "property": "electric field gradients and quadrupole couplings", "method": {"name": "r²SCAN+rVV10", "program": "dft", "known_error": "In our tests on 74 crystals, 83 quadrupole couplings of various elements lay typically 10% from the measured ones, and within 25% four times in five, though small ones can be far off."}, "notes": ["The gradients are for atoms at rest. Vzz is the tensor's principal value of largest size. A coupling is the size of eQVzz/h, for the isotope's tabulated quadrupole moment Q (Stone, IAEA, INDC(NDS)-0833, 2021).", "Spin–orbit coupling is left out, which can move the gradients at and beside I. In our tests it moved some heavy elements' by next to nothing, and Bi's in Bi₂Se₃ by over half.", "The remaining notes are on the crystal's structure and ground state.", "The gap of a halide in r²SCAN+rVV10 is typically 25 to 35% too narrow, by our tests."], "values": {"sites": {"Cs": {"Vzz_1e21_V_per_m2": 0.0}, "Y": {"Vzz_1e21_V_per_m2": 0.0}, "Ga": {"Vzz_1e21_V_per_m2": 0.0}, "I": {"Vzz_1e21_V_per_m2": 19.0, "asymmetry": 0.0, "Vzz_axis": "along ⟨100⟩ (along its bonds to Ga and Y)", "isotope": "127I", "quadrupole_coupling_size_MHz": 316, "highest_NQR_line_MHz": 94.8}}}, "structure": {"cell": {"a": 12.218}, "sites": [["Cs", "8c", 0.25, 0.25, 0.25], ["Y", "4a", 0, 0, 0], ["Ga", "4b", 0.5, 0.5, 0.5], ["I", "24e", 0.2454, 0, 0]], "relaxed_in": "r²SCAN+rVV10", "starting_structure": "a calculated one from the Alexandria database"}, "ground_state": {"method": "r²SCAN+rVV10", "program": "dft", "energy_above_hull_meV_per_atom": 57, "magnetic_order": "none"}, "notes_on_the_results": {"notes": ["Among the atoms of I, Vzz lies along 3 different directions.", "By Löwdin's projections, I's p orbital along the axis of Vzz holds 1.66 electrons, and the two across it 1.84 each on average. These counts move charge from anions to cations, so they compare only between sites with like neighbours, and to about 0.03 electron. In our tests an imbalance of under 0.2 electron followed the gradient poorly."]}, "run_times": {"this_property": ["r²SCAN+rVV10 single point with electric field gradients (10 atoms, 5×5×5 k-mesh): 22 s on 4 vCPUs (Intel Xeon).", "r²SCAN+rVV10 single point (10 atoms, 5×5×5 k-mesh): 24 s on 4 vCPUs (Intel Xeon).", "Together these used 3.1 vCPU-minutes."]}}